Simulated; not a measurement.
{"formula": "LiLa4CuO8", "space_group": "Cmmm", "property": "surface energy and band edges", "of": {"face": "(1 3 1)", "termination": "half a plane of O, with 2 La at 1.08 Å beneath it as cut"}, "method": {"name": "r²SCAN on a slab, with HSE06 for the band edges that are marked so", "program": "dft", "known_error": "In our tests on ten faces, ionisation energies were on average 0.4 eV off in HSE06 and 0.8 in r²SCAN, and up to 1.1 and 1.7 too low (MgO), and seven faces' affinities 0.3 and 0.4 eV off on average, and up to 0.9 and 1.2; the surface energy is untested."}, "notes": ["The cut leaves half of one plane on each side, and a face that ends in a whole plane can have very different values.", "The cut breaks 24.9 La–O (2.61 to 2.71 Å), 6.2 Li–O (1.91 to 2.36 Å) and 3.1 Cu–O (2.44 Å) bonds per nm², for the two new faces together.", "The slab is bare and stoichiometric. A learned potential (PET-OMat) chose its cut and starting positions, from which r²SCAN relaxed it, with its middle held. A reconstruction may have been missed.", "The remaining notes are on the crystal's structure and ground state.", "In our tests on oxides and fluorides of Cu or Ag that is beyond divalent, the gap in r²SCAN was typically 45 to 65% narrower than HSE06's, which may itself be too wide."], "caution": "The crystal's structure or ground state is in some doubt; see the notes after the results.", "values": {"surface_energy_J_per_m2": 1.01, "ionisation_energy_eV": 5.5, "electron_affinity_eV": 4.36, "ionisation_energy_hse06_eV": 6.45, "electron_affinity_hse06_eV": 3.81, "gap_at_face_eV": 1.14, "tensile_surface_stress_averaged_over_directions_N_per_m": 0.5, "outer_atoms_move_out_from_slab_middle_A": {"O": {"least": -0.53, "greatest": -0.06}}}, "structure": {"cell": {"a": 5.267, "b": 13.195, "c": 5.259}, "sites": [["Li", "2a", 0, 0, 0], ["La", "4i", 0, 0.3609, 0], ["La", "4j", 0, 0.1377, 0.5], ["Cu", "2c", 0.5, 0, 0.5], ["O", "4i", 0, 0.1785, 0], ["O", "4j", 0, 0.3149, 0.5], ["O", "8o", 0.2578, 0, 0.2561]], "relaxed_in": "r²SCAN", "starting_structure": "a measured one from the Crystallography Open Database", "slab": {"atoms": 84, "thickness_A": 17.0, "surface_cell": {"a": 7.44, "b": 8.84, "gamma": 102.1}}}, "ground_state": {"method": "r²SCAN", "program": "dft", "energy_above_hull_meV_per_atom": 0, "magnetic_order": "none"}, "notes_on_the_results": {"notes": ["Another cut of this face gives 1.16 J/m².", "The remaining notes are on the crystal's structure and ground state.", "Learned potentials relaxed some other structures of this formula and put them higher, and DFT didn't calculate them, so one may still be lower."]}, "run_times": {"this_property": ["The learned potential PET-OMat, first guess at the structure, which DFT may not use (14 atoms): 10 s on 4 vCPUs (AMD EPYC).", "The learned potential PET-OMat, screening and relaxations of candidate slabs, 4 runs: from 93 s (at most 128 atoms, 1 face) to 9.6 min (at most 128 atoms, 13 faces) on 16 vCPUs (AMD EPYC), summing to 16 min.", "r²SCAN relaxation in a fixed cell, 8 runs (cell with vacuum): from 29 s (28 atoms, 16 k-points, 7 steps) to 1.7 min (140 atoms, 6 k-points, 6 steps) on 16 vCPUs (AMD EPYC), summing to 6.9 min.", "r²SCAN single point, 14 runs: from 15 s (56 atoms, 4 k-points, cell with vacuum) to 3.7 min (70 atoms, 88 k-points, cell with vacuum) on 16 vCPUs (AMD EPYC), summing to 11 min.", "r²SCAN single point, 5 runs: from 10 s (14 atoms, 4×4×4 k-mesh) to 33 s (28 atoms, 9 k-points, cell with vacuum) on 4 vCPUs, summing to 83 s.", "r²SCAN single point with band energies, 4 runs (cell with vacuum): from 61 s (42 atoms, 16 k-points, bands at 38 k-points) to 2.8 min (140 atoms, 6 k-points, bands at 14 k-points) on 16 vCPUs (AMD EPYC), summing to 6.6 min.", "r²SCAN single point with band energies, 2 runs (14 atoms, bands at 1 k-point): 9 s (36 k-points) and 12 s (90 k-points) on 4 vCPUs (AMD EPYC).", "HSE06 single point with band energies (14 atoms, 90 k-points, bands at 3 k-points): 20 s on 16 vCPUs (AMD EPYC).", "HSE06 single point, 4 runs (cell with vacuum): from 43 s (28 atoms, 9 k-points) to 2.8 min (84 atoms, 4 k-points) on 16 vCPUs (AMD EPYC), summing to 6.5 min.", "Together these used 13 vCPU-hours.", "These runs were for 5 cuts of its faces together."]}}